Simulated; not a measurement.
{"formula": "Rb2NaNbOF5", "space_group": "I4mm", "property": "band gap", "method": {"name": "HSE06, without phonons or spin–orbit coupling", "program": "dft", "known_error": "In our one test on a magnet of a 4d or 5d metal HSE06's gap was about 2 eV wider than the measured one, and in 44 magnetic insulators of 3d metals it missed by 0.7 eV on average."}, "notes": ["Whether the gap is direct is judged in the zone of the magnetic cell, which is twice as large as the crystal's primitive cell and folds its bands.", "Excitations within a partly filled d shell can absorb light far below this gap.", "An atomic sphere holds only a third to three quarters of a 4d or 5d ion's spin.", "The remaining notes are on the crystal's structure and ground state.", "r²SCAN can choose the wrong magnetic order, or give one to a crystal that really has none."], "caution": "The crystal's structure or ground state is in some doubt; see the notes after the results.", "structure": {"cell": {"a": 6.135, "c": 8.543}, "sites": [["Rb", "4b", 0, 0.5, 0], ["Na", "2a", 0, 0, 0.2457], ["Nb", "2a", 0, 0, 0.765], ["O", "2a", 0, 0, 0.9728], ["F", "2a", 0, 0, 0.5152], ["F", "8c", 0.2377, 0.2377, 0.7389]], "relaxed_in": "r²SCAN", "starting_structure": "a calculated one from the Open Quantum Materials Database"}, "values": {"band_gap_eV": 3.25, "gap_type": "indirect, but nearly direct", "least_direct_gap_eV": 3.27, "sizes_of_the_largest_moments_within_atomic_spheres_μB": {"Nb": 0.39}}, "ground_state": {"method": "r²SCAN", "program": "dft", "energy_above_hull_meV_per_atom": 5, "band_gap_eV": 1.78, "magnetic_order": "antiferromagnetic", "kind_of_order_is_decided_in_this_method": false}, "notes_on_the_results": {"notes": ["The remaining notes are on the crystal's structure and ground state.", "The magnetic order is undecided, since the lowest states are too close to rank with confidence.", "The gap depends on the order: in r²SCAN and on the same k-points, another state, with a net moment of 1.0 μB per formula unit, has a gap that is 0.06 eV narrower."]}, "run_times": {"this_property": ["HSE06 single point with band energies (20 atoms, 32 k-points, bands at 2 k-points, spin-polarised): 94 s on 16 vCPUs (Intel Xeon)."]}}